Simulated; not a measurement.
{"formula": "As2Se3", "space_group": "P2_1/c", "property": "point defect", "of": {"defect": "interstitial Cu"}, "method": {"name": "DD-RSH-CAM supercell at one k-point, with the atoms relaxed from where r²SCAN+rVV10 left them after a search in PBEsol, and corrected for its size, with r²SCAN+rVV10's changes of energy in a larger supercell of 120 atoms", "program": "VASP 6.6.1, with our DFT code for the band gap and the permittivities, and pydefect 0.10.1 for the correction", "known_error": "Only four levels of V to Ni in semiconductors were checked, which were 0.5 eV from measured ones on average and up to 1.2; those tests had no larger supercell and no relaxation in the hybrid. This method failed a later check on impurities of many sorts, though it would have passed without the cases in Ge. It missed 6 of 24 measured levels, and we allowed at most a fifth. With each missed one put at a band edge, it was off by 19% of the gap on average, and a guess of mid-gap by 28%. That leaves out 82 more, which it hadn't settled or hadn't been run for. Of the 17 in hosts other than Ge it missed 3, and was off by 14%, against that guess's 25%."}, "notes": ["Charges from +3 to −1 were calculated, in a supercell of 60 atoms whose images lie 10.0 Å apart. There, at one mean-value k-point, away from Γ, VASP relaxed 62 defect structures with PBEsol, and then, with r²SCAN+rVV10, the best at each charge that the defect held. A relaxation stops, often at its first step in the second functional, once it is predicted to gain under 4 meV more in the first or 8 meV in the second, and that gain is counted. One that runs out of steps may have up to 50 meV left. The size correction (after Kumagai and Oba) uses a static permittivity of 7.4 to 14.9 by axis.", "Each charge's spin was chosen at a k-point that splits degenerate levels, and in PBEsol unless another came close there, so a higher one may be the true one. Only its likeliest places were calculated, so a lower one may have been missed. Only the nearest neighbours are listed, so longer bonds may be left out.", "The remaining notes are on the crystal's structure and ground state.", "The gap in r²SCAN+rVV10 is typically 20 to 30% too narrow, by our tests."], "values": {"host_band_gap_eV": 2.25, "stable_charges": [2, 1, -1], "transition_levels": [{"charges": "+2/+1", "above_valence_band_eV": 0.28, "below_conduction_band_eV": 1.96}, {"charges": "+1/-1", "above_valence_band_eV": 1.89, "below_conduction_band_eV": 0.36}], "capture_of_a_carrier": {"charge_before": 2, "captures": "electron", "zero_phonon_line_eV": 1.96, "relaxation_energy_eV": 0.25, "mean_phonon_energy_meV": null, "huang_rhys_factor": null, "classical_barrier_to_nonradiative_capture_eV": null, "emission_peak_if_radiative_eV": 1.72, "emission_width_at_300_K_eV": 0.27}}, "structure": {"cell": {"a": 4.327, "b": 10.001, "c": 12.799, "beta": 109.23}, "sites": [["As", "4e", 0.1074, 0.1756, 0.4892], ["As", "4e", 0.374, 0.1972, 0.7646], ["Se", "4e", 0.1291, 0.6195, 0.5972], ["Se", "4e", 0.3164, 0.0914, 0.3468], ["Se", "4e", 0.4409, 0.7022, 0.3782]], "relaxed_in": "r²SCAN+rVV10", "starting_structure": "a measured one from the Crystallography Open Database"}, "ground_state": {"method": "r²SCAN+rVV10", "program": "our DFT code", "energy_above_hull_meV_per_atom": 0, "magnetic_order": "none"}, "notes_on_the_results": {"notes": ["VASP then relaxed the perfect cell and four of the defect's structures in DD-RSH-CAM, on the same lattice but without dispersion forces. The perfect cell's atoms moved by up to 0.06 Å, which gained 0.39 eV, and the defect's structures were given the same moves beforehand. The valence-band top is the perfect cell's highest level, moved by r²SCAN's step from its k-point to the true top. The gap of 2.25 eV is DD-RSH-CAM's by our DFT code on r²SCAN's structure, plus the 0.13 eV by which relaxing widened it at the cell's k-point. DD-RSH-CAM's share of exact exchange falls from 100% at short range to 11% at long range, which is the inverse of the crystal's electronic permittivity, and is half way between at 0.4 Å.", "With r²SCAN+rVV10, VASP also relaxed the states that are stable or nearly so in a larger supercell, of 120 atoms whose images lie 15.7 Å apart, and corrected them likewise. That changed their energies by +0.02 eV at +2, −0.01 eV at +1 and +0.02 eV at −1. DD-RSH-CAM wasn't run in that cell, and its energies at those charges are given the same changes.", "As the Fermi level rises through the gap, the defect's charge goes from +2 to +1, then −1. (+2/+1) lies 0.28 eV above the valence-band top and 1.96 eV below the conduction-band bottom. (+1/−1) lies 1.89 eV above the valence-band top and 0.36 eV below the conduction-band bottom. It takes more than one electron at once (negative U), and there the charge 0 lies 0.28 eV higher by a hydrogen-like estimate.", "Counting from the valence-band top, the study from r²SCAN+rVV10's energies, in HSE06's gap of 2.0 eV, has (+1/−1) at 1.60 eV. That puts (+1/−1) 0.40 eV below HSE06's conduction-band bottom.", "At a charge of +1, it has 3 Se at 2.42 to 2.55 Å and 1 As at 2.45 Å. At a charge of +2, with one unpaired electron and 78% of the atoms' spin on one Cu, it has 6 Se at 2.51 to 2.91 Å. At a charge of −1, it has 1 As at 2.36 Å and 3 Se at 2.39 to 2.85 Å, and one Se atom has moved 0.9 Å away from it.", "The defect's own relaxation in DD-RSH-CAM gained 0.04 eV at +3, 0.03 eV at +2, 0.05 eV at +1 and 0.11 eV at −1.", "At a charge of +2 the defect can capture an electron from the conduction-band bottom, which frees 1.96 eV. The atoms then rearrange, by 23.2 amu^½ Å in mass-weighted distance, and give 0.25 eV to phonons, so the emission peaks at 1.72 eV. Of that relaxation, 0.02 eV is the correction for the cell's size, mostly for the ions' polarisation beyond it. The motion and its forces are only those within the cell. An atom moves by 1.5 Å or more, so that distance is too long if a like site lies nearer. By the forces that set off that motion, the phonons' mean energy is 16 meV, and so the Huang–Rhys factor is 15. That makes the band 0.15 eV wide at half its height in the cold, and 0.27 eV at 300 K. The two states' parabolas cross 3.0 eV up, which is the classical barrier to capture without light. Any error in DD-RSH-CAM's gap passes into these energies. One pair of parabolas doesn't describe so long a move, so the phonons' energy, the Huang–Rhys factor and the barrier can't be trusted. This isn't the light of a transition within Cu's own d or f shells, which wasn't calculated. This hybrid's light wasn't checked against measurement.", "At a charge of +1 and −1 at least one starting structure didn't settle, or rearranged the whole cell, and is left out. Where Cu has a partly filled d or f shell, its levels are less sure, since its starting structures and spins come from semilocal functionals, and a hybrid too can misplace such a shell. That near the valence-band top, and at so high a charge, (+2/+1) may not lie in the gap at all, given the error of the correction for the cell's size.", "The functionals r²SCAN+rVV10, HSE06 and DD-RSH-CAM agree that this defect can turn positive (a donor level) or negative (an acceptor level), but not on its charges: in r²SCAN+rVV10 and HSE06 it is stable at a charge of +1 and −1; in DD-RSH-CAM at +2, +1 and −1. A level counts here however deep it is, and needn't dope the crystal. The one level that can be compared is (+1/−1): r²SCAN+rVV10, HSE06 and DD-RSH-CAM put it 80%, 85% and 84% of the way up their gaps, and differ by 5% of the gap. These results aren't independent: each hybrid starts from r²SCAN+rVV10's structures and spins and tries no other charge, and r²SCAN+rVV10 takes HSE06's band edges."]}, "run_times": {"this_property": ["Our DFT code, r²SCAN DFPT permittivity and Born charges with their ground state (20 atoms, 45 k-points, 140-point k-mesh for the density and further k-points of its own for the field's response): 11 s on one H100 GPU.", "Our DFT code, RPA@r²SCAN dielectric matrix at one q-point with its ground state (20 atoms, 2 k-points, 2,181 empty bands, 100 eV screening cutoff): 1.7 min on 16 vCPUs (AMD EPYC).", "Our DFT code, DD-RSH-CAM single point (20 atoms, 45 k-points): 6.4 min on 32 vCPUs (AMD EPYC).", "Our DFT code, DD-RSH-CAM's screened stand-in single point with band energies (20 atoms, 45 k-points, bands at 9 k-points): 8.1 min on 32 vCPUs (AMD EPYC).", "Our DFT code, r²SCAN single point (20 atoms, 20 k-points): 11 s on 4 vCPUs (AMD EPYC).", "Our DFT code, r²SCAN single point (20 atoms, 84 k-points): 28 s on 16 vCPUs (Intel Xeon).", "Our DFT code, r²SCAN single point with band energies, 4 runs (20 atoms): from 7 s (48 k-points, bands at 4 k-points) to 19 s (20 k-points, bands at 61 k-points) on 16 vCPUs, summing to 57 s.", "Our DFT code, HSE06 single point with band energies (20 atoms, 24 k-points, bands at 6 k-points): 3.5 min on 32 vCPUs (AMD EPYC).", "Our DFT code, r²SCAN DFPT Γ-point phonons, permittivity and Born charges with their ground state (20 atoms, 45 k-points, 140-point k-mesh for the density and further k-points of its own for the field's response): 4.2 min on 16 vCPUs (AMD EPYC).", "pydefect, finite-size charge corrections, 72 runs: 2 to 4 s each on 4 vCPUs (AMD EPYC), summing to 3.4 min.", "Its runs, timed or not, include those on the perfect crystal, and the semilocal search for the defect's structures."]}}